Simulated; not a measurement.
{"material": "V₃Pd on SiGe(001)", "family": "metallic compounds on silicon and germanium", "design": {"semiconductor": "SiGe", "face": "(001)", "contact": "V3Pd"}, "name": "V₃Pd on SiGe(001)", "semiconductor": "SiGe", "semiconductor_face": "(001)", "contact": "V3Pd", "contact_structure": "relaxed from COD 1523039", "contact_space_group": "Pm-3n", "spin": "none, so any magnetic order is left out", "terminating_element": null, "segregated_element": null, "method": "Periodic cells of alternating semiconductor and contact, each with two interfaces and its own orientation of the contact, which takes the strain. The learned potential PET-MAD chose each cell's endings and arrangement. Our DFT code then relaxed all but the semiconductor's middle in r²SCAN (PAW, 480 eV). A barrier joins r²SCAN's Fermi level to the bulk's HSE06 band edges through the electrostatic potential in that middle, with spin–orbit coupling in the valence edge. It and the interface energy are means of the cell's two interfaces. The interface energy is against the bulk semiconductor and the strained contact, whose strain energy is the learned potential's, at the chemical potentials given, which are in the middle of any range that is left free, and against the pure element for any added atoms. That with no reservoir has each cell at the potentials that favour it least, of those that the two crystals allow. A relaxation has settled once its forces are under 0.12 eV/Å and the next step promises under 0.03 eV, or once they are under 0.35 eV/Å and two steps have gained under 0.03 eV.", "check_against_measurements": {"summary": "This method failed its comparison with measurements on such contacts. Against published barriers of 12 compound contacts on Si and Ge, half of them sputtered nitrides and most with one reading, it was 0.30 eV off (root mean square). The difference between two contacts was 0.36 eV off, which is worse than the 0.26 eV of predicting none, and had the right sign in only 7 of 18 pairs that differ by 0.2 eV or more. Three of the nitrides, including the worst miss, had an amorphous layer at the interface, which the calculation lacks, but it fails without them too. SiGe and interface energies are unchecked. So these values are this method's, and aren't known to be a real contact's.", "properties": {}}, "notes": ["with one cell, the barrier is that of the arrangement found, and another search could give a different one", "every interface is clean and at 0 K; the search lets the outer 3 to 4 Å of each crystal mix, which for a reactive metal can take up most or all of the contact, as that may be only 11 Å thick", "the search is short and can miss the lowest arrangement, and the barriers have no image lowering or band bending", "the k-mesh is shifted to leave out the zone's centre, so states at a band's very edge aren't sampled; a negative barrier means that the Fermi level lies in the band, and its size is rough", "VASP supplied the band edges' small steps from the k-mesh to the true extrema, and the spin–orbit shift", "SiGe is an ordered crystal, which stands for the alloy with equal parts"], "electron_barrier_eV": 0.58, "hole_barrier_eV": 0.45, "hse06_band_gap_eV": 1.03, "interface_energy_J_per_m2": 0.39, "interface_energy_with_no_reservoir_J_per_m2": 0.5, "values_are": "means over the cells", "cells_without_a_result": 0, "barrier_standard_error_eV": 0.14, "barrier_standard_error_is": "from the 0.14 eV by which such a contact's cells usually scatter", "chemical_potentials_against_the_elements_eV": {"Si": 0.01, "Ge": 0.01, "V": -0.09, "Pd": -0.3}, "cells": [{"contact_face": "(110)", "contact_strains_percent": [0.4, -5.3], "area_angstrom2": 92.2, "formula": "Ge48Pd20Si54V73", "electron_barrier_eV": 0.58, "hole_barrier_eV": 0.45, "interface_energy_J_per_m2": 0.39, "rough_electron_barriers_at_the_semiconductors_upper_and_lower_faces_from_the_field_in_its_middle_eV": [0.66, 0.5], "depth_of_the_deepest_atom_whose_bonding_differs_from_the_bulks_angstrom": 4.1, "k_mesh": [4, 2, 1], "largest_force_eV_per_angstrom": 0.212, "relaxation_settled": true, "thickest_mixed_layer_angstrom": 1.3, "contact_atoms": 93, "contact_atoms_over_3.6_angstrom_from_the_semiconductors": 54, "structure_from_the_learned_potential": {"lattice_angstrom": [[7.841, 0.0, 0.0], [0.0, 11.762, 0.0], [-3.296, -1.103, 35.89]], "species": ["Pd", "Pd", "Pd", "Pd", "Pd", "Pd", "V", "V", "V", "V", "V", "V", "V", "V", "V", "V", "V", "V", "V", "V", "V", "V", "V", "V", "Si", "Si", "Si", "Si", "Si", "Si", "Pd", "Ge", "Ge", "Ge", "Ge", "Ge", "Ge", "Si", "Si", "Si", "Si", "Si", "Si", "Ge", "Ge", "Ge", "Ge", "Ge", "Ge", "Si", "Si", "Si", "Si", "Si", "Si", "Ge", "Ge", "Ge", "Ge", "Ge", "Ge", "Si", "Si", "Si", "Si", "Si", "Si", "Ge", "Ge", "Ge", "Ge", "Ge", "Ge", "Si", "Si", "Si", "Si", "Si", "Si", "Ge", "Ge", "Ge", "Ge", "Ge", "Ge", "Si", "Si", "Si", "Si", "Si", "Si", "Ge", "Ge", "Ge", "Ge", "Ge", "Ge", "Si", "Si", "Si", "Si", "Si", "Si", "Ge", "Ge", "Ge", "Ge", "Ge", "Ge", "Si", "Si", "Si", "Si", "Si", "Si", "Ge", "Ge", "Ge", "Pd", "Ge", "Ge", "V", "Ge", "Si", "Si", "Si", "Si", "Si", "Si", "V", "V", "V", "V", "V", "V", "V", "V", "V", "V", "V", "V", "V", "V", "V", "V", "V", "V", "Pd", "Pd", "Pd", "Pd", "Pd", "Pd", "V", "V", "V", "V", "V", "V", "V", "V", "V", "V", "V", "V", "V", "V", "V", "V", "V", "V", "Pd", "Pd", "Pd", "Pd", "Pd", "Pd", "V", "V", "V", "V", "V", "V", "V", "V", "V", "V", "V", "V", "V", "V", "V", "V", "V", "V"], "cartesian_positions_angstrom": [[4.624, 5.857, -15.267], [3.278, 1.91, -15.259], [2.0, 9.752, -15.208], [5.898, 9.759, -15.209], [0.669, 5.811, -15.155], [7.25, 1.956, -15.154], [2.642, 4.36, -14.438], [5.259, 3.402, -14.432], [5.257, 0.438, -14.37], [7.829, 11.225, -14.329], [2.635, 7.331, -14.316], [0.086, 8.299, -14.28], [2.596, 11.712, -13.627], [5.31, 7.794, -13.592], [6.576, 5.823, -13.448], [1.341, 1.935, -13.41], [3.953, 9.739, -13.373], [7.87, 3.882, -13.204], [3.995, 5.435, -12.737], [3.89, 2.344, -12.699], [6.479, 10.219, -12.582], [1.42, 9.287, -12.539], [1.347, 6.309, -12.525], [6.536, 1.504, -12.545], [2.178, 3.938, -12.058], [5.71, 3.874, -12.05], [4.631, 0.02, -12.043], [0.517, 11.697, -12.014], [3.369, 7.734, -11.981], [7.237, 7.813, -11.963], [2.563, 0.168, -10.857], [7.59, 5.577, -10.65], [0.273, 2.254, -10.651], [3.974, 9.716, -10.57], [7.777, 9.722, -10.347], [3.77, 5.877, -10.329], [4.218, 2.089, -10.292], [1.76, 5.874, -9.081], [1.985, 9.869, -9.103], [5.807, 5.872, -9.034], [6.177, 1.979, -9.013], [2.098, 1.981, -9.047], [5.833, 9.764, -9.0], [1.92, 7.853, -7.693], [5.915, 11.768, -7.646], [5.916, 3.925, -7.62], [1.948, 0.031, -7.629], [1.954, 3.948, -7.644], [5.879, 7.808, -7.609], [3.93, 0.007, -6.26], [3.925, 3.923, -6.257], [3.88, 7.833, -6.264], [0.005, -0.01, -6.226], [0.018, 3.926, -6.228], [0.006, 7.853, -6.24], [3.921, 1.96, -4.852], [3.921, 5.881, -4.852], [3.921, 9.802, -4.852], [0.0, 1.96, -4.852], [0.0, 5.881, -4.852], [0.0, 9.802, -4.852], [5.881, 9.802, -3.465], [5.881, 1.96, -3.465], [5.881, 5.881, -3.465], [1.96, 9.802, -3.465], [1.96, 1.96, -3.465], [1.96, 5.881, -3.465], [5.881, 0.0, -2.079], [5.881, 3.921, -2.079], [5.881, 7.841, -2.079], [1.96, 0.0, -2.079], [1.96, 3.921, -2.079], [1.96, 7.841, -2.079], [0.0, 7.841, -0.693], [0.0, 0.0, -0.693], [0.0, 3.921, -0.693], [3.921, 7.841, -0.693], [3.921, 0.0, -0.693], [3.921, 3.921, -0.693], [0.0, 9.802, 0.693], [0.0, 1.96, 0.693], [0.0, 5.881, 0.693], [3.921, 9.802, 0.693], [3.921, 1.96, 0.693], [3.921, 5.881, 0.693], [1.96, 5.881, 2.079], [1.96, 9.802, 2.079], [1.96, 1.96, 2.079], [5.881, 5.881, 2.079], [5.881, 9.802, 2.079], [5.881, 1.96, 2.079], [1.96, 7.841, 3.465], [1.96, 0.0, 3.465], [1.96, 3.921, 3.465], [5.881, 7.841, 3.465], [5.881, 0.0, 3.465], [5.881, 3.921, 3.465], [3.921, 3.921, 4.852], [3.921, 7.841, 4.852], [3.921, 0.0, 4.852], [7.841, 3.921, 4.852], [7.841, 7.841, 4.852], [7.841, 0.0, 4.852], [3.952, 5.874, 6.194], [3.806, 9.797, 6.316], [3.828, 1.982, 6.2], [7.906, 5.858, 6.179], [7.787, 9.768, 6.34], [7.939, 1.983, 6.274], [2.004, 5.24, 7.484], [5.845, 2.107, 7.408], [5.947, 5.995, 7.525], [2.045, 2.722, 7.719], [5.763, 9.828, 7.762], [1.852, 9.671, 7.916], [6.243, 0.248, 8.8], [5.578, 4.04, 8.767], [1.901, 7.25, 8.827], [3.798, 9.151, 9.406], [5.966, 7.724, 9.231], [3.074, 0.177, 9.348], [0.726, 1.397, 9.414], [0.363, 4.048, 9.522], [2.705, 2.788, 10.35], [1.15, 10.563, 10.312], [3.916, 6.71, 10.486], [0.077, 6.745, 10.581], [5.276, 10.616, 10.666], [6.514, 2.651, 10.648], [2.016, 5.202, 11.054], [1.964, 8.238, 11.214], [4.586, 4.274, 11.055], [7.18, 9.085, 11.198], [4.567, 1.222, 11.18], [7.215, 0.327, 11.14], [1.964, 0.796, 11.772], [4.594, 8.627, 12.049], [3.195, 10.587, 11.929], [0.725, 2.793, 11.945], [7.211, 4.754, 12.027], [5.887, 6.693, 12.029], [3.257, 3.23, 12.783], [0.685, 10.162, 12.82], [3.269, 6.23, 12.843], [0.679, 7.178, 12.909], [5.893, 11.072, 12.968], [5.869, 2.284, 12.935], [5.222, 4.728, 13.707], [2.63, 8.668, 13.766], [3.877, 0.775, 13.704], [1.333, 4.729, 13.712], [7.889, 0.841, 13.705], [6.556, 8.648, 13.77], [4.571, 10.132, 14.634], [7.201, 6.203, 14.627], [1.984, 2.304, 14.588], [4.585, 7.162, 14.628], [7.201, 3.251, 14.61], [1.949, 11.098, 14.614], [1.968, 6.689, 15.464], [4.563, 2.757, 15.438], [7.217, 10.624, 15.457], [3.281, 4.727, 15.472], [5.883, 0.81, 15.471], [0.669, 8.658, 15.501], [3.273, 9.137, 16.334], [5.873, 5.201, 16.311], [0.659, 1.288, 16.321], [5.889, 8.178, 16.342], [0.673, 4.264, 16.312], [3.274, 0.344, 16.327], [3.928, 6.698, 17.199], [6.53, 2.776, 17.194], [1.319, 10.617, 17.219], [7.838, 6.693, 17.209], [2.626, 2.778, 17.203], [5.236, 10.617, 17.198], [1.97, 8.172, 18.1], [4.585, 4.27, 18.095], [7.194, 0.346, 18.062], [1.968, 5.21, 18.062], [4.573, 1.284, 18.097], [7.182, 9.132, 18.099], [7.178, 4.738, 18.919], [1.982, 0.814, 18.925], [4.578, 8.651, 18.937], [0.656, 2.776, 18.928], [3.287, 10.638, 18.964], [5.875, 6.668, 18.968], [0.646, 7.181, 19.782], [3.28, 3.253, 19.81], [5.861, 11.092, 19.779], [3.303, 6.23, 19.782], [5.877, 2.304, 19.816], [0.664, 10.129, 19.787]]}, "structure_relaxed_in_r2scan": {"lattice_angstrom": [[7.841, 0.0, 0.0], [0.0, 11.762, 0.0], [-3.345, -1.165, 35.947]], "species": ["Pd", "Pd", "Pd", "Pd", "Pd", "Pd", "V", "V", "V", "V", "V", "V", "V", "V", "V", "V", "V", "V", "V", "V", "V", "V", "V", "V", "Si", "Si", "Si", "Si", "Si", "Si", "Pd", "Ge", "Ge", "Ge", "Ge", "Ge", "Ge", "Si", "Si", "Si", "Si", "Si", "Si", "Ge", "Ge", "Ge", "Ge", "Ge", "Ge", "Si", "Si", "Si", "Si", "Si", "Si", "Ge", "Ge", "Ge", "Ge", "Ge", "Ge", "Si", "Si", "Si", "Si", "Si", "Si", "Ge", "Ge", "Ge", "Ge", "Ge", "Ge", "Si", "Si", "Si", "Si", "Si", "Si", "Ge", "Ge", "Ge", "Ge", "Ge", "Ge", "Si", "Si", "Si", "Si", "Si", "Si", "Ge", "Ge", "Ge", "Ge", "Ge", "Ge", "Si", "Si", "Si", "Si", "Si", "Si", "Ge", "Ge", "Ge", "Ge", "Ge", "Ge", "Si", "Si", "Si", "Si", "Si", "Si", "Ge", "Ge", "Ge", "Pd", "Ge", "Ge", "V", "Ge", "Si", "Si", "Si", "Si", "Si", "Si", "V", "V", "V", "V", "V", "V", "V", "V", "V", "V", "V", "V", "V", "V", "V", "V", "V", "V", "Pd", "Pd", "Pd", "Pd", "Pd", "Pd", "V", "V", "V", "V", "V", "V", "V", "V", "V", "V", "V", "V", "V", "V", "V", "V", "V", "V", "Pd", "Pd", "Pd", "Pd", "Pd", "Pd", "V", "V", "V", "V", "V", "V", "V", "V", "V", "V", "V", "V", "V", "V", "V", "V", "V", "V"], "cartesian_positions_angstrom": [[4.664, 5.852, -15.302], [3.334, 1.953, -15.308], [2.047, 9.752, -15.241], [5.953, 9.803, -15.255], [0.721, 5.852, -15.182], [7.267, 1.952, -15.214], [2.652, 4.346, -14.427], [5.341, 3.46, -14.432], [5.257, 0.445, -14.392], [7.914, 11.249, -14.35], [2.716, 7.355, -14.318], [0.099, 8.328, -14.302], [2.662, 11.728, -13.654], [5.339, 7.819, -13.649], [6.628, 5.814, -13.427], [1.382, 1.991, -13.479], [4.012, 9.759, -13.355], [7.932, 3.884, -13.21], [4.014, 5.431, -12.742], [3.986, 2.35, -12.712], [6.576, 10.251, -12.629], [1.463, 9.289, -12.56], [1.409, 6.312, -12.581], [6.595, 1.513, -12.634], [2.239, 3.895, -12.028], [5.763, 3.896, -12.037], [4.726, 0.032, -12.03], [0.594, 11.739, -12.027], [3.422, 7.722, -11.965], [7.266, 7.824, -12.0], [2.657, -0.023, -10.863], [7.637, 5.661, -10.667], [0.17, 2.208, -10.658], [4.03, 9.628, -10.558], [7.788, 9.677, -10.381], [3.818, 5.863, -10.319], [4.053, 2.085, -10.277], [1.8, 5.873, -9.075], [1.996, 9.821, -9.118], [5.856, 5.878, -9.025], [6.051, 1.98, -9.014], [1.976, 1.981, -9.036], [5.864, 9.759, -8.992], [1.925, 7.846, -7.679], [5.896, 11.766, -7.645], [5.903, 3.926, -7.61], [1.912, -0.002, -7.644], [1.916, 3.941, -7.625], [5.901, 7.812, -7.6], [3.906, 0.005, -6.267], [3.909, 3.926, -6.256], [3.899, 7.828, -6.261], [-0.014, -0.016, -6.223], [-0.005, 3.928, -6.212], [0.013, 7.853, -6.228], [3.921, 1.96, -4.852], [3.921, 5.881, -4.852], [3.921, 9.802, -4.852], [0.0, 1.96, -4.852], [0.0, 5.881, -4.852], [0.0, 9.802, -4.852], [5.881, 9.802, -3.465], [5.881, 1.96, -3.465], [5.881, 5.881, -3.465], [1.96, 9.802, -3.465], [1.96, 1.96, -3.465], [1.96, 5.881, -3.465], [5.881, 0.0, -2.079], [5.881, 3.921, -2.079], [5.881, 7.841, -2.079], [1.96, 0.0, -2.079], [1.96, 3.921, -2.079], [1.96, 7.841, -2.079], [0.0, 7.841, -0.693], [0.0, 0.0, -0.693], [0.0, 3.921, -0.693], [3.921, 7.841, -0.693], [3.921, 0.0, -0.693], [3.921, 3.921, -0.693], [0.0, 9.802, 0.693], [0.0, 1.96, 0.693], [0.0, 5.881, 0.693], [3.921, 9.802, 0.693], [3.921, 1.96, 0.693], [3.921, 5.881, 0.693], [1.96, 5.881, 2.079], [1.96, 9.802, 2.079], [1.96, 1.96, 2.079], [5.881, 5.881, 2.079], [5.881, 9.802, 2.079], [5.881, 1.96, 2.079], [1.96, 7.841, 3.465], [1.96, 0.0, 3.465], [1.96, 3.921, 3.465], [5.881, 7.841, 3.465], [5.881, 0.0, 3.465], [5.881, 3.921, 3.465], [3.921, 3.921, 4.852], [3.921, 7.841, 4.852], [3.921, 0.0, 4.852], [7.841, 3.921, 4.852], [7.841, 7.841, 4.852], [7.841, 0.0, 4.852], [3.976, 5.885, 6.206], [3.775, 9.803, 6.316], [3.81, 1.98, 6.201], [7.907, 5.863, 6.182], [7.781, 9.778, 6.322], [7.918, 1.989, 6.27], [2.015, 5.272, 7.469], [5.828, 2.132, 7.408], [5.972, 6.016, 7.57], [2.05, 2.766, 7.708], [5.76, 9.87, 7.709], [1.809, 9.638, 7.928], [6.223, 0.256, 8.804], [5.572, 4.049, 8.8], [1.89, 7.214, 8.864], [3.768, 9.061, 9.418], [6.036, 7.81, 9.23], [3.043, 0.305, 9.386], [0.676, 1.438, 9.346], [0.44, 4.009, 9.604], [2.703, 2.756, 10.371], [1.189, 10.532, 10.286], [3.93, 6.629, 10.487], [0.08, 6.721, 10.626], [5.283, 10.567, 10.652], [6.53, 2.642, 10.66], [2.024, 5.133, 11.183], [1.976, 8.159, 11.267], [4.57, 4.211, 11.083], [7.206, 9.066, 11.21], [4.578, 1.202, 11.206], [7.208, 0.296, 11.134], [1.962, 0.746, 11.803], [4.63, 8.574, 12.046], [3.204, 10.527, 11.936], [0.722, 2.732, 11.997], [7.203, 4.75, 12.038], [5.875, 6.659, 12.04], [3.202, 3.192, 12.811], [0.714, 10.148, 12.789], [3.304, 6.217, 12.87], [0.635, 7.132, 12.977], [5.877, 10.991, 12.988], [5.9, 2.274, 12.953], [5.208, 4.683, 13.748], [2.625, 8.619, 13.816], [3.898, 0.755, 13.726], [1.329, 4.701, 13.803], [7.867, 0.784, 13.745], [6.555, 8.607, 13.827], [4.546, 10.112, 14.659], [7.18, 6.143, 14.671], [1.98, 2.242, 14.632], [4.587, 7.129, 14.668], [7.199, 3.215, 14.664], [1.957, 11.055, 14.636], [1.97, 6.655, 15.504], [4.556, 2.712, 15.457], [7.217, 10.585, 15.483], [3.279, 4.691, 15.515], [5.882, 0.773, 15.483], [0.67, 8.614, 15.522], [3.283, 9.097, 16.363], [5.87, 5.159, 16.337], [0.653, 1.24, 16.358], [5.888, 8.14, 16.375], [0.656, 4.207, 16.365], [3.262, 0.305, 16.342], [3.931, 6.66, 17.244], [6.513, 2.734, 17.226], [1.317, 10.573, 17.249], [7.832, 6.647, 17.248], [2.631, 2.734, 17.24], [5.236, 10.571, 17.219], [1.961, 8.13, 18.129], [4.573, 4.237, 18.136], [7.185, 0.311, 18.09], [1.971, 5.164, 18.098], [4.58, 1.228, 18.118], [7.188, 9.09, 18.124], [7.179, 4.69, 18.969], [1.965, 0.779, 18.957], [4.581, 8.622, 18.968], [0.651, 2.737, 18.962], [3.288, 10.599, 18.995], [5.869, 6.632, 19.018], [0.648, 7.14, 19.821], [3.297, 3.21, 19.834], [5.878, 11.049, 19.818], [3.28, 6.187, 19.823], [5.847, 2.277, 19.827], [0.652, 10.08, 19.802]]}}], "notes_on_the_results": {"notes": ["the search could add or remove atoms at the chemical potentials given, as if from a reservoir, and the interface energy includes what that gained; had the two crystals been their only source, with pure elements left over, the same cells would give 0.50 J/m², or less if those elements reacted in turn"]}, "run_times": ["structure search with the learned potential PET-MAD (195 atoms): 1,038 s on 16 vCPUs (AMD EPYC).", "r²SCAN relaxation in our DFT code (195 atoms): 570 s on 16 vCPUs (Intel Xeon).", "r²SCAN single point in our DFT code (195 atoms): 382 s on 60 vCPUs (Intel Xeon)."]}